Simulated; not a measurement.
{"formula": "Nb3Se5Cl7", "space_group": "P2_1/m", "property": "an insulator's band gap by Slater's half-occupation idea, a semilocal stand-in for GW", "method": {"name": "the DFT-1/2 method, starting from the crystal as relaxed in r²SCAN+rVV10", "program": "VASP 6.6.1; Quantum ESPRESSO 7.5 for the free atoms' tabulated potentials", "run_in": "PBEsol-1/2", "in_general": "Ferreira, Marques and Teles's method (2008) adds to PBEsol the change in an atom's potential on losing half an electron, cut off to give the widest gap. It is self-consistent, without spin–orbit coupling. Against Tran and Blaha's measured gaps (2017), ours average 0.3 eV too wide for 32 semiconductors (at worst 1.0), and too narrow for five wide-gap oxides (0.5), seven wide-gap halides (1.0), and copper(I) oxide and halides (0.9). Quantum ESPRESSO's atomic code gives that change in the potential, and VASP the levels. Our own scripts trim the change, add it to the PAW data, choose the shells and radii, and find the band edges.", "caveats": ["Its base functional and its rule for d shells were kept here partly because the alternatives overshot measured gaps further, and this crystal may have been among those compared."]}, "caution": "Some of these results are doubtful; see the notes after them.", "values": {"band_gap_in_PBEsol-1/2_in_eV": 1.16, "excess_of_the_least_direct_gap_over_the_band_gap_in_PBEsol-1/2_in_eV": 0.05}, "structure": {"cell": {"a": 7.62, "b": 12.661, "c": 8.093, "beta": 106.88}, "sites": [["Nb", "2e", 0.0958, 0.25, 0.018], ["Nb", "4f", 0.4769, 0.1096, 0.4405], ["Se", "2e", 0.0719, 0.25, 0.7322], ["Se", "4f", 0.2112, 0.5298, 0.3728], ["Se", "4f", 0.3131, 0.026, 0.6548], ["Cl", "2e", 0.2103, 0.25, 0.3713], ["Cl", "2e", 0.5547, 0.25, 0.6833], ["Cl", "2e", 0.6754, 0.25, 0.3525], ["Cl", "4f", 0.1078, 0.6171, 0.9613], ["Cl", "4f", 0.3526, 0.1169, 0.0984]], "relaxed_in": "r²SCAN+rVV10", "starting_structure": "a measured one from the Crystallography Open Database"}, "notes_on_the_results": {"notes": ["Band gap in PBEsol-1/2, by VASP, on the structure that r²SCAN+rVV10 gave: 1.16 eV, indirect, from the zone-boundary point k = (0.5, 0, 0) to the zone-boundary point k = (0, 0, 0.5). The least direct gap is 1.20 eV, at the zone-boundary point k = (0.5, 0, 0). Here k is in the reciprocal axes of the conventional cell.", "In plain PBEsol, the valence top's projection on the atoms' orbitals is 75% Nb d and 14% Se p. Half an electron was taken from Nb 4d.", "The radius was scanned on a coarser k-mesh, where plain PBEsol gives a gap of 0.94 eV. With Nb 4d's potential cut off at 2.09, 2.45 and 2.86 Å, the gap is 0.99, 1.12 and 1.17 eV, so 2.86 Å was taken, though that is the largest radius that was tried.", "With the correction, Se 4p holds 19% of the top on that mesh, short of the quarter from which a shell is corrected. Correcting it too would give 1.59 eV there, in place of 1.17. That threshold is only a convention, and a like crystal may fall on its other side.", "With the correction, the projection is 68% Nb d, 19% Se p and 12% Cl p at the valence top, and 74% Nb d and 21% Cl p at the conduction bottom. Both edges have much Nb d in them. The correction lowers all of a shell's orbitals alike, so the method is unreliable for such a gap.", "Band gap in r²SCAN+rVV10 itself, by our DFT code in the ground state: 1.25 eV, indirect, from the zone-boundary point k = (0.5, 0, 0) to the zone-boundary point k = (0, 0, 0.5)."], "on_the_method": {"caveats": ["With the correction, the projection is 68% Nb d, 19% Se p and 12% Cl p at the valence top, and 74% Nb d and 21% Cl p at the conduction bottom. Both edges have much Nb d in them. The correction lowers all of a shell's orbitals alike, so the method is unreliable for such a gap."]}}, "run_times": {"this_calculation": ["VASP, PBEsol-1/2 ground state and band-edge search, with the coarser runs that choose the correction (30 atoms, 12 k-points): 54 min on 16 vCPUs (AMD EPYC)."]}}